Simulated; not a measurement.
{"formula": "Ba4Bi3F17", "space_group": "P1", "property": "surface energy and band edges", "of": {"face": "(0 0 1)", "terminations": ["F, with Bi at 0.26 Å, F at 0.37 Å and 2 F at 0.87 Å beneath it as cut", "F, with Ba at 0.23 Å, F at 0.46 Å and BaF2 at 0.66 Å beneath it as cut"]}, "method": {"name": "r²SCAN on a slab", "program": "dft"}, "notes": ["The cut parts a slightly buckled plane of atoms, and a face that ends in the whole plane can have very different values.", "The cut breaks 12.9 Ba–F (2.63 to 3.18 Å) and 8.2 Bi–F (2.28 to 2.46 Å) bonds per nm², for the two new faces together.", "The slab's two sides differ, so its energy and stress are their means, and any pair of numbers is in the order of the terminations.", "The slab is bare and stoichiometric. A learned potential (PET-OMat) chose its cut.", "The values leave out spin–orbit coupling.", "The remaining notes are on the crystal's structure and ground state.", "Without spin–orbit coupling, the gap in r²SCAN of a compound of Pb, Bi or Po can be far wider than the real one, as it is in PbTe and Bi₂Te₃.", "With spin–orbit coupling a gap in r²SCAN is usually too narrow, so it needn't be nearer the real one than the gap without."], "caution": "Some of these results are doubtful; see the notes after them.", "structure": {"cell": {"a": 9.43, "b": 9.477, "c": 9.53, "alpha": 72.69, "beta": 72.76, "gamma": 72.93}, "sites": [["Ba", "1a", 0, 0, 0], ["Ba", "1a", 0.0394, 0.6259, 0.791], ["Ba", "1a", 0.1968, 0.9508, 0.3683], ["Ba", "1a", 0.2467, 0.5773, 0.1722], ["Ba", "1a", 0.3677, 0.2018, 0.9396], ["Ba", "1a", 0.4191, 0.8372, 0.7455], ["Ba", "1a", 0.5709, 0.1577, 0.3276], ["Ba", "1a", 0.6165, 0.7824, 0.1115], ["Bi", "1a", 0.1219, 0.2722, 0.5979], ["Bi", "1a", 0.4618, 0.5055, 0.5209], ["Bi", "1a", 0.6911, 0.425, 0.8978], ["Bi", "1a", 0.7808, 0.0663, 0.671], ["Bi", "1a", 0.8422, 0.7349, 0.4421], ["Bi", "1a", 0.9254, 0.3511, 0.2187], ["F", "1a", 0.0396, 0.0467, 0.6725], ["F", "1a", 0.0479, 0.8139, 0.2694], ["F", "1a", 0.0506, 0.5437, 0.5105], ["F", "1a", 0.0977, 0.1521, 0.1317], ["F", "1a", 0.1226, 0.2832, 0.3431], ["F", "1a", 0.1315, 0.4352, 0.0371], ["F", "1a", 0.171, 0.7472, 0.9208], ["F", "1a", 0.2314, 0.1038, 0.7955], ["F", "1a", 0.2624, 0.4039, 0.7012], ["F", "1a", 0.288, 0.7154, 0.6022], ["F", "1a", 0.3127, 0.8894, 0.0546], ["F", "1a", 0.3294, 0.0623, 0.5109], ["F", "1a", 0.3506, 0.3845, 0.413], ["F", "1a", 0.3827, 0.6791, 0.3189], ["F", "1a", 0.4477, 0.0321, 0.1936], ["F", "1a", 0.4831, 0.346, 0.0776], ["F", "1a", 0.5055, 0.4837, 0.7663], ["F", "1a", 0.5211, 0.6265, 0.9786], ["F", "1a", 0.5655, 0.2349, 0.6089], ["F", "1a", 0.573, 0.9713, 0.8394], ["F", "1a", 0.6019, 0.6942, 0.4552], ["F", "1a", 0.6511, 0.4371, 0.3142], ["F", "1a", 0.6645, 0.9348, 0.5453], ["F", "1a", 0.7065, 0.174, 0.8752], ["F", "1a", 0.7568, 0.6334, 0.7144], ["F", "1a", 0.7626, 0.9102, 0.233], ["F", "1a", 0.7983, 0.244, 0.1051], ["F", "1a", 0.8152, 0.535, 0.0157], ["F", "1a", 0.8529, 0.8692, 0.8865], ["F", "1a", 0.8638, 0.3084, 0.5902], ["F", "1a", 0.8667, 0.1338, 0.3947], ["F", "1a", 0.914, 0.5937, 0.2555], ["F", "1a", 0.9549, 0.8435, 0.5646], ["F", "1a", 0.9722, 0.3331, 0.8182]], "relaxed_in": "r²SCAN", "starting_structure": "a calculated one from the Materials Project", "slab": {"atoms": 144, "thickness_A": 26.6, "surface_cell": {"a": 9.43, "b": 9.48, "gamma": 72.9}}}, "values": {"mean_surface_energy_J_per_m2": null, "ionisation_energy_eV": null, "electron_affinity_eV": null}, "ground_state": {"method": "r²SCAN", "program": "dft", "energy_above_hull_meV_per_atom": 0, "magnetic_order": "none"}, "notes_on_the_results": {"notes": ["As cut, the slab has an electric field inside, from a polar cut or from charge that passes between its sides, and it wasn't relaxed. Another termination of this face needn't have one. Such a field tilts a slab's levels, and makes its energy depend on its thickness. So its figures are unreliable, and none is given as a value.", "The remaining notes are on the crystal's structure and ground state.", "The ground state's band edges weren't searched for again with spin–orbit coupling, so its gap with that may be too wide."], "on_the_method": {"known_error": "None applies, since it gives no value."}}, "run_times": {"this_property": ["The learned potential PET-OMat, first guess at the structure, which DFT may not use (48 atoms): 12 s on 4 vCPUs (AMD EPYC).", "The learned potential PET-OMat, screening and relaxations of candidate slabs, 8 runs: from 11 s (at most 128 atoms) to 7.2 min (at most 200 atoms, 6 faces) on 16 vCPUs, summing to 25 min.", "r²SCAN single point, 22 runs: from 16 s (48 atoms, 3×3×3 k-mesh) to 20 min (144 atoms, 36 k-points, cell with vacuum) on 16 vCPUs, summing to 93 min.", "r²SCAN single point, 2 runs (240 atoms, 16 k-points, cell with vacuum): 15 to 22 min each on 32 vCPUs (Intel Xeon).", "r²SCAN single point with band energies, 2 runs (48 atoms, bands at 1 k-point): 15 s (8 k-points) and 24 s (12 k-points) on 16 vCPUs (Intel Xeon).", "HSE06 single point with band energies (48 atoms, 8 k-points, bands at 1 k-point): 40 s on 32 vCPUs (Intel Xeon).", "Together these used 51 vCPU-hours.", "These runs were for 10 cuts of its faces together."]}}